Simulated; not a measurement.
{"formula": "Rh2ZrSn", "space_group": "Pmmn", "property": "optical response and colour of a metal", "method": {"name": "r²SCAN", "program": "dft", "known_error": "In our tests on 21 metals, its reflectance near 633 nm missed the measured one by 4 percentage points in the median, but by 19 to 28 in copper, TiN and AuAl₂, and in an earlier test by 38 in VN."}, "notes": ["The spectrum is that of independent particles, without local fields or spin–orbit coupling. The free electrons' damping isn't calculated, but taken as 0.1 eV. The transitions between bands are smeared by 0.1 eV, and their lifetimes, which would smooth peaks and dips, are left out.", "A reflectance is a flat surface's at normal incidence, and the colour is that of its mirror reflection in daylight. They and ε are means over polarisations. The film is free-standing and has that mean ε, and the sunlight is AM1.5G. The sphere is far smaller than the wavelength, and a value for a range is a mean over photon energy.", "The lowest plasmon is taken as the first energy at which ε₁ rises through zero with an ε₂ under 2, or under 5 if that zero is sharp. The strongest peak of energy loss can lie far higher. Over 8 eV ε₁ often grazes zero, so the plasmon can be many eV wide, and another zero could have counted. Its energy hasn't been tested against measurement."], "caution": "The crystal's structure or ground state is in some doubt; see the notes after the results.", "structure": {"origin_choice": 2, "cell": {"a": 4.734, "b": 6.048, "c": 4.754}, "sites": [["Rh", "4e", 0.25, 0.4974, 0.207], ["Zr", "2a", 0.25, 0.25, 0.7182], ["Sn", "2b", 0.25, 0.75, 0.7234]], "relaxed_in": "r²SCAN", "starting_structure": "a calculated one from the Open Quantum Materials Database"}, "values": {"unscreened_plasma_energy_of_free_electrons_eV": 3.76, "least_unscreened_plasma_energy_over_polarisations_eV": 1.9, "polarisation_of_plasmon_and_onset": "along a", "lowest_plasmon_eV": 14.46, "interband_onset_eV": null, "reflectance_percent": {"450 nm": 51, "550 nm": 50, "633 nm": 48, "650 nm": 48}, "permittivity_at_633_nm": {"ε1": 12, "ε2": 20}, "interband_ε2": {"0.5 eV": 37, "0.75 eV": 26, "1 eV": 20, "1.25 eV": 15, "1.5 eV": 15, "2 eV": 20, "3 eV": 15, "5 eV": 13}, "colour_CIELAB": {"L*": 76, "a*": -2, "b*": -1, "C*": 2}, "sunlight_absorbed_by_an_opaque_piece_percent": 49, "daylight_through_a_10_nm_film_percent": 20, "width_of_hyperbolic_range_eV": 0.0, "absorption_of_a_small_sphere_in_water_um2_per_um3": {"400 to 700 nm": 11, "700 to 1350 nm": 5.4}, "mean_interband_ε2_from_800_to_2500_nm": 21}, "ground_state": {"method": "r²SCAN", "program": "dft", "energy_above_hull_meV_per_atom": 34, "magnetic_order": "none"}, "notes_on_the_results": {"notes": ["The free electrons' plasma energy is 3.76 eV (4.8 along a, 1.9 along b and 3.9 along c). The plasmon is given for light polarised along a, where the crystal conducts best. That polarisation's ε₁ first rises through zero at 1.33 eV, but with an ε₂ of 14 that is too damped to count as a plasmon. The lowest zero that is sharp, or has little loss, is the plasmon at 14.46 eV.", "Up to 8 eV, the mean ε₂ of the transitions between bands has local peaks of 22 at 2.3 eV and 17 at 3.8 eV. For light polarised along a, the ε₂ of the transitions between bands is already over 1 at 0.3 eV, the lowest energy that is looked at, so no onset is given. A clear window, in which it stays under 1 just above the plasmon, is looked for only where the plasmon lies under 5 eV.", "At 633 nm, depending on the polarisation, it reflects 42% along a, 51% along b and 51% along c, a contrast of 9 points.", "The absorption of a small sphere of it in water has no strong, clear peak between 0.5 and 5 eV, but rises to 41 μm² per μm³ by 5 eV. The sphere's plasmon needs ε₁ near −3.5 and a small ε₂.", "From 0.3 eV, the lowest energy that is looked at, to 1.33 eV, ε₁ is negative for one polarisation and positive for another, and that is the widest of several such stretches. But to count as hyperbolic it has to be larger in size than ε₂ in both, and no such range is 0.05 eV wide. Within that stretch it comes nearest at 0.82 eV, where ε is −18 + 23i along a, 13 + 18i along b and −12 + 38i along c.", "The remaining notes are on the crystal's structure and ground state.", "Another structure of this formula, one from OQMD in space group I4/mmm, lies 30 meV per atom below the crystal."]}, "run_times": {"this_property": ["r²SCAN single point with independent-particle optics (8 atoms, 480 k-points, 240-point k-mesh for the optics, 133 bands, k·p interpolation between the k-points): 68 s on 4 vCPUs (Intel Xeon)."]}}